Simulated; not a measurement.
{"material": "Nb on AlN(0001)", "family": "contacts to nitride semiconductors", "design": {"semiconductor": "AlN", "face": "(0001)", "contact": "Nb"}, "name": "Nb on AlN(0001)", "semiconductor": "AlN", "semiconductor_face": "(0001)", "contact": "Nb", "contact_structure": "bcc", "contact_space_group": "Im-3m", "spin": "none, so any magnetic order is left out", "terminating_element": null, "segregated_element": null, "method": "Periodic cells of alternating semiconductor and contact, each with two interfaces and its own orientation of the contact, which takes the strain. The learned potential PET-MAD chose each cell's endings and arrangement. Our DFT code then relaxed all but the semiconductor's middle in r²SCAN (PAW, 480 eV). A barrier joins r²SCAN's Fermi level to the bulk's HSE06 band edges through the electrostatic potential in that middle, with spin–orbit coupling in the valence edge. It is the named face's, and the interface energy is the mean of that face's and the opposite one's. The interface energy is against the bulk semiconductor and the strained contact, whose strain energy is the learned potential's, at the chemical potentials given, which are in the middle of any range that is left free, and against the pure element for any added atoms. That with no reservoir has each cell at the potentials that favour it least, of those that the two crystals allow. A relaxation has settled once its forces are under 0.12 eV/Å and the next step promises under 0.03 eV, or once they are under 0.35 eV/Å and two steps have gained under 0.03 eV.", "check_against_measurements": {"summary": "This method failed its comparison with measurements on such contacts. Against published electron barriers of 13 contacts on GaN and AlN, it was 1.16 eV off (root mean square), though studies of n-type and p-type layers differ by more than that among themselves. Within one study, the difference between two contacts was 1.00 eV off, which is worse than the 0.42 eV of predicting none. AlGaN₂, BN, most compounds and interface energies are unchecked. That comparison came before the search was made to favour stoichiometric faces, and a rerun of most of its cases was still worse than predicting none. The calculated gaps of GaN and AlN are 3.15 and 5.61 eV, against a measured 3.43 (Liu et al., MRS Proceedings) and 6.02 (Physical Review B 82, 075208, 2010). So these values are this method's, and aren't known to be a real contact's.", "properties": {}}, "notes": ["on this polar face the barrier is rough, as the potential's slope in the semiconductor's middle is followed in a straight line to the face", "every interface is clean and at 0 K; the search lets the outer 3 to 4 Å of each crystal mix, which for a reactive metal can take up most or all of the contact, as that may be only 11 Å thick", "the search is short and can miss the lowest arrangement, and the barriers have no image lowering or band bending", "the k-mesh is shifted to leave out the zone's centre, so states at a band's very edge aren't sampled; a negative barrier means that the Fermi level lies in the band, and its size is rough", "VASP supplied the band edges' small steps from the k-mesh to the true extrema, and the spin–orbit shift", "in choosing the cells, any more or less N than a stoichiometric face has was priced at whichever end of the semiconductor's range of chemical potentials favours it least", "the search could add or remove outer atoms, so the element that meets the contact needn't be the one that usually ends this face"], "electron_barrier_eV": 2.85, "hole_barrier_eV": 2.76, "hse06_band_gap_eV": 5.61, "interface_energy_J_per_m2": 1.92, "interface_energy_with_no_reservoir_J_per_m2": 1.92, "values_are": "means over the cells", "cells_without_a_result": 0, "barrier_standard_error_eV": 0.19, "barrier_standard_error_is": "from the 0.27 eV by which such a contact's cells usually scatter", "chemical_potentials_against_the_elements_eV": {"Al": -1.63, "N": -1.63, "Nb": 0.0}, "cells": [{"contact_face": "(110)", "contact_strains_percent": [0.1, -3.8], "area_angstrom2": 66.8, "formula": "Al72N72Nb52", "electron_barrier_eV": 2.85, "hole_barrier_eV": 2.76, "interface_energy_J_per_m2": 1.92, "rough_electron_barrier_at_the_opposite_face_eV": 0.68, "k_mesh": [6, 2, 1], "largest_force_eV_per_angstrom": 0.071, "relaxation_settled": true, "thickest_mixed_layer_angstrom": 0.0, "contact_atoms": 52, "contact_atoms_over_3.6_angstrom_from_the_semiconductors": 36, "structure_from_the_learned_potential": {"lattice_angstrom": [[0.0, 5.38, 0.0], [-12.424, 0.0, 0.0], [1.143, 2.642, 36.547]], "species": ["Nb", "Nb", "Nb", "Nb", "Nb", "Nb", "Nb", "Nb", "Nb", "Nb", "Nb", "Nb", "Nb", "Nb", "Nb", "Nb", "Nb", "N", "N", "N", "N", "N", "N", "N", "N", "Al", "Al", "Al", "Al", "Al", "Al", "Al", "Al", "N", "N", "N", "N", "N", "N", "N", "N", "Al", "Al", "Al", "Al", "Al", "Al", "Al", "Al", "N", "N", "N", "N", "N", "N", "N", "N", "Al", "Al", "Al", "Al", "Al", "Al", "Al", "Al", "N", "N", "N", "N", "N", "N", "N", "N", "Al", "Al", "Al", "Al", "Al", "Al", "Al", "Al", "N", "N", "N", "N", "N", "N", "N", "N", "Al", "Al", "Al", "Al", "Al", "Al", "Al", "Al", "N", "N", "N", "N", "N", "N", "N", "N", "Al", "Al", "Al", "Al", "Al", "Al", "Al", "Al", "N", "N", "N", "N", "N", "N", "N", "N", "Al", "Al", "Al", "Al", "Al", "Al", "Al", "Al", "N", "N", "N", "N", "N", "N", "N", "N", "Al", "Al", "Al", "Al", "Al", "Al", "Al", "Al", "N", "N", "N", "N", "N", "N", "N", "N", "Al", "Al", "Al", "Al", "Al", "Al", "Al", "Al", "Nb", "Nb", "Nb", "Nb", "Nb", "Nb", "Nb", "Nb", "Nb", "Nb", "Nb", "Nb", "Nb", "Nb", "Nb", "Nb", "Nb", "Nb", "Nb", "Nb", "Nb", "Nb", "Nb", "Nb", "Nb", "Nb", "Nb", "Nb", "Nb", "Nb", "Nb", "Nb", "Nb", "Nb", "Nb"], "cartesian_positions_angstrom": [[-4.974, 4.197, -14.502], [-9.134, 0.323, -14.467], [-3.622, 1.838, -14.415], [-6.37, 1.083, -14.446], [-10.504, 2.708, -14.411], [-7.735, 3.384, -14.438], [-2.237, 4.775, -14.352], [-11.884, 5.159, -14.363], [-0.845, 2.274, -14.345], [-6.159, 3.552, -12.052], [-7.832, 0.995, -12.045], [-4.586, 0.763, -12.024], [-9.388, 3.711, -12.019], [-3.045, 3.49, -12.001], [-10.934, 0.984, -11.989], [-1.527, 0.863, -11.976], [-0.023, 3.614, -11.971], [-6.204, 5.366, -10.38], [-4.654, 2.65, -10.372], [-7.763, 2.713, -10.37], [-3.102, 5.342, -10.342], [-9.321, 0.032, -10.347], [-10.875, 2.716, -10.329], [-1.551, 2.674, -10.32], [-0.001, 0.009, -10.316], [-6.219, 1.776, -9.683], [-7.764, 4.495, -9.682], [-9.316, 1.821, -9.666], [-4.665, 4.449, -9.664], [-3.109, 1.767, -9.646], [-10.867, 4.505, -9.645], [-1.552, 4.473, -9.632], [0.003, 1.802, -9.63], [-6.213, 1.788, -7.826], [-7.763, 4.487, -7.824], [-4.661, 4.472, -7.815], [-9.315, 1.801, -7.811], [-3.108, 1.783, -7.802], [-10.868, 4.49, -7.797], [-1.553, 4.479, -7.79], [-12.422, 1.796, -7.787], [-7.763, 2.693, -7.171], [-6.214, 5.377, -7.17], [-9.313, 0.007, -7.164], [-4.664, 2.681, -7.163], [-10.866, 2.695, -7.155], [-3.111, 5.371, -7.155], [-1.556, 2.685, -7.149], [-12.422, 0.0, -7.149], [-9.314, 0.002, -5.296], [-10.868, 2.69, -5.29], [-6.212, 5.379, -5.301], [-7.762, 2.691, -5.301], [-3.11, 5.376, -5.292], [-4.662, 2.687, -5.297], [-0.0, -0.001, -5.286], [-1.556, 2.687, -5.287], [-10.868, 4.484, -4.661], [0.001, 1.793, -4.66], [-7.764, 4.483, -4.664], [-9.315, 1.794, -4.663], [-4.662, 4.48, -4.662], [-6.214, 1.792, -4.664], [-1.554, 4.482, -4.66], [-3.109, 1.79, -4.661], [-10.871, 4.483, -2.781], [0.0, 1.793, -2.781], [-7.765, 4.483, -2.781], [-9.318, 1.793, -2.781], [-4.659, 4.483, -2.781], [-6.212, 1.793, -2.781], [-1.553, 4.483, -2.781], [-3.106, 1.793, -2.781], [-9.318, 0.0, -2.193], [-10.871, 2.69, -2.193], [-6.212, 5.38, -2.193], [-7.765, 2.69, -2.193], [-3.106, 5.38, -2.193], [-4.659, 2.69, -2.193], [0.0, 0.0, -2.193], [-1.553, 2.69, -2.193], [-9.318, 0.0, -0.294], [-10.871, 2.69, -0.294], [-6.212, 5.38, -0.294], [-7.765, 2.69, -0.294], [-3.106, 5.38, -0.294], [-4.659, 2.69, -0.294], [0.0, 0.0, -0.294], [-1.553, 2.69, -0.294], [-10.871, 4.483, 0.294], [0.0, 1.793, 0.294], [-7.765, 4.483, 0.294], [-9.318, 1.793, 0.294], [-4.659, 4.483, 0.294], [-6.212, 1.793, 0.294], [-1.553, 4.483, 0.294], [-3.106, 1.793, 0.294], [-10.871, 4.483, 2.193], [0.0, 1.793, 2.193], [-7.765, 4.483, 2.193], [-9.318, 1.793, 2.193], [-4.659, 4.483, 2.193], [-6.212, 1.793, 2.193], [-1.553, 4.483, 2.193], [-3.106, 1.793, 2.193], [-9.318, 0.0, 2.781], [-10.871, 2.69, 2.781], [-6.212, 5.38, 2.781], [-7.765, 2.69, 2.781], [-3.106, 5.38, 2.781], [-4.659, 2.69, 2.781], [0.0, 0.0, 2.781], [-1.553, 2.69, 2.781], [-9.319, 0.001, 4.693], [-10.874, 2.688, 4.693], [-6.209, 5.382, 4.69], [-7.763, 2.692, 4.692], [-3.105, 5.379, 4.69], [-4.657, 2.692, 4.69], [-0.003, -0.002, 4.693], [-1.555, 2.688, 4.691], [-10.874, 4.483, 5.256], [-0.006, 1.791, 5.26], [-7.76, 4.488, 5.255], [-9.316, 1.796, 5.254], [-4.656, 4.485, 5.262], [-6.207, 1.797, 5.258], [-1.558, 4.479, 5.263], [-3.108, 1.792, 5.263], [-9.314, 1.799, 7.176], [-7.757, 4.495, 7.176], [-10.872, 4.481, 7.18], [-6.207, 1.804, 7.179], [-0.006, 1.785, 7.184], [-4.657, 4.488, 7.181], [-3.108, 1.79, 7.184], [-1.559, 4.474, 7.186], [-9.316, 0.004, 7.714], [-7.758, 2.702, 7.72], [-10.876, 2.684, 7.719], [-0.009, 5.368, 7.733], [-6.202, 0.014, 7.733], [-4.653, 2.698, 7.744], [-1.561, 2.681, 7.747], [-3.107, 5.38, 7.75], [-9.317, 0.006, 9.645], [-10.878, 2.67, 9.652], [-7.759, 2.719, 9.652], [-0.01, 5.346, 9.667], [-6.2, 0.034, 9.666], [-4.652, 2.712, 9.673], [-3.107, 5.379, 9.68], [-1.563, 2.664, 9.683], [-9.304, 1.801, 10.18], [-10.863, 4.464, 10.184], [-7.75, 4.515, 10.202], [-12.428, 1.758, 10.218], [-6.205, 1.832, 10.234], [-1.567, 4.454, 10.26], [-4.66, 4.505, 10.27], [-3.123, 1.788, 10.285], [-9.347, 0.04, 12.378], [-10.836, 2.658, 12.383], [-7.845, 2.802, 12.417], [-12.345, 5.267, 12.427], [-1.469, 2.521, 12.48], [-6.311, 0.164, 12.483], [-3.034, 5.29, 12.53], [-4.735, 2.799, 12.536], [-10.086, 4.025, 14.73], [-8.693, 1.536, 14.732], [-11.472, 1.13, 14.752], [-7.306, 4.472, 14.797], [-3.169, 2.849, 14.88], [-0.419, 3.562, 14.833], [-4.536, 5.168, 14.882], [-1.777, 0.546, 14.928], [-5.94, 2.094, 14.901], [-9.396, 0.126, 17.202], [-8.022, 3.1, 17.212], [-6.633, 0.695, 17.238], [-12.132, 4.936, 17.257], [-10.765, 2.531, 17.219], [-2.476, 4.328, 17.324], [-1.086, 1.956, 17.29], [-5.234, 3.7, 17.285], [-3.852, 1.324, 17.323], [-10.07, 3.987, 19.706], [-8.698, 1.583, 19.682], [-7.318, 4.585, 19.66], [-0.389, 3.428, 19.746], [-11.438, 1.017, 19.733], [-3.168, 2.859, 19.723], [-1.772, 0.456, 19.743], [-5.946, 2.216, 19.649], [-4.568, 5.23, 19.681]]}, "structure_relaxed_in_r2scan": {"lattice_angstrom": [[0.0, 5.38, 0.0], [-12.424, 0.0, 0.0], [1.144, 2.565, 36.495]], "species": ["Nb", "Nb", "Nb", "Nb", "Nb", "Nb", "Nb", "Nb", "Nb", "Nb", "Nb", "Nb", "Nb", "Nb", "Nb", "Nb", "Nb", "N", "N", "N", "N", "N", "N", "N", "N", "Al", "Al", "Al", "Al", "Al", "Al", "Al", "Al", "N", "N", "N", "N", "N", "N", "N", "N", "Al", "Al", "Al", "Al", "Al", "Al", "Al", "Al", "N", "N", "N", "N", "N", "N", "N", "N", "Al", "Al", "Al", "Al", "Al", "Al", "Al", "Al", "N", "N", "N", "N", "N", "N", "N", "N", "Al", "Al", "Al", "Al", "Al", "Al", "Al", "Al", "N", "N", "N", "N", "N", "N", "N", "N", "Al", "Al", "Al", "Al", "Al", "Al", "Al", "Al", "N", "N", "N", "N", "N", "N", "N", "N", "Al", "Al", "Al", "Al", "Al", "Al", "Al", "Al", "N", "N", "N", "N", "N", "N", "N", "N", "Al", "Al", "Al", "Al", "Al", "Al", "Al", "Al", "N", "N", "N", "N", "N", "N", "N", "N", "Al", "Al", "Al", "Al", "Al", "Al", "Al", "Al", "N", "N", "N", "N", "N", "N", "N", "N", "Al", "Al", "Al", "Al", "Al", "Al", "Al", "Al", "Nb", "Nb", "Nb", "Nb", "Nb", "Nb", "Nb", "Nb", "Nb", "Nb", "Nb", "Nb", "Nb", "Nb", "Nb", "Nb", "Nb", "Nb", "Nb", "Nb", "Nb", "Nb", "Nb", "Nb", "Nb", "Nb", "Nb", "Nb", "Nb", "Nb", "Nb", "Nb", "Nb", "Nb", "Nb"], "cartesian_positions_angstrom": [[-4.97, 4.271, -14.414], [-9.143, 0.357, -14.471], [-3.626, 1.89, -14.307], [-6.368, 1.166, -14.4], [-10.475, 2.714, -14.373], [-7.723, 3.481, -14.377], [-2.223, 4.795, -14.275], [-11.854, 5.156, -14.306], [-0.821, 2.277, -14.276], [-6.12, 3.513, -12.018], [-7.852, 1.005, -12.048], [-4.548, 0.763, -11.991], [-9.427, 3.741, -12.016], [-2.994, 3.499, -11.953], [-10.936, 1.005, -11.962], [-1.499, 0.867, -11.93], [-0.016, 3.628, -11.933], [-6.202, 5.359, -10.305], [-4.658, 2.645, -10.303], [-7.749, 2.71, -10.288], [-3.106, 5.342, -10.273], [-9.313, 0.035, -10.281], [-10.877, 2.727, -10.256], [-1.553, 2.678, -10.244], [-0.008, 0.02, -10.238], [-6.223, 1.766, -9.68], [-7.764, 4.493, -9.688], [-9.311, 1.829, -9.68], [-4.67, 4.445, -9.66], [-3.112, 1.766, -9.645], [-10.864, 4.52, -9.65], [-1.552, 4.48, -9.625], [0.006, 1.815, -9.625], [-6.212, 1.784, -7.783], [-7.764, 4.486, -7.786], [-4.661, 4.468, -7.773], [-9.316, 1.803, -7.781], [-3.11, 1.782, -7.763], [-10.868, 4.494, -7.763], [-1.554, 4.481, -7.749], [-12.422, 1.8, -7.747], [-7.763, 2.693, -7.184], [-6.215, 5.374, -7.177], [-9.311, 0.01, -7.178], [-4.666, 2.678, -7.169], [-10.863, 2.699, -7.169], [-3.113, 5.37, -7.161], [-1.557, 2.686, -7.158], [-12.42, 0.003, -7.16], [-9.315, 0.003, -5.282], [-10.868, 2.692, -5.276], [-6.212, 5.378, -5.282], [-7.763, 2.691, -5.285], [-3.109, 5.376, -5.273], [-4.661, 2.686, -5.278], [-0.0, -0.0, -5.27], [-1.556, 2.688, -5.27], [-10.867, 4.485, -4.674], [0.002, 1.794, -4.672], [-7.765, 4.483, -4.677], [-9.315, 1.795, -4.676], [-4.662, 4.48, -4.673], [-6.214, 1.791, -4.676], [-1.554, 4.482, -4.671], [-3.108, 1.791, -4.671], [-10.871, 4.483, -2.781], [0.0, 1.793, -2.781], [-7.765, 4.483, -2.781], [-9.318, 1.793, -2.781], [-4.659, 4.483, -2.781], [-6.212, 1.793, -2.781], [-1.553, 4.483, -2.781], [-3.106, 1.793, -2.781], [-9.318, 0.0, -2.193], [-10.871, 2.69, -2.193], [-6.212, 5.38, -2.193], [-7.765, 2.69, -2.193], [-3.106, 5.38, -2.193], [-4.659, 2.69, -2.193], [0.0, 0.0, -2.193], [-1.553, 2.69, -2.193], [-9.318, 0.0, -0.294], [-10.871, 2.69, -0.294], [-6.212, 5.38, -0.294], [-7.765, 2.69, -0.294], [-3.106, 5.38, -0.294], [-4.659, 2.69, -0.294], [0.0, 0.0, -0.294], [-1.553, 2.69, -0.294], [-10.871, 4.483, 0.294], [0.0, 1.793, 0.294], [-7.765, 4.483, 0.294], [-9.318, 1.793, 0.294], [-4.659, 4.483, 0.294], [-6.212, 1.793, 0.294], [-1.553, 4.483, 0.294], [-3.106, 1.793, 0.294], [-10.871, 4.483, 2.193], [0.0, 1.793, 2.193], [-7.765, 4.483, 2.193], [-9.318, 1.793, 2.193], [-4.659, 4.483, 2.193], [-6.212, 1.793, 2.193], [-1.553, 4.483, 2.193], [-3.106, 1.793, 2.193], [-9.318, 0.0, 2.781], [-10.871, 2.69, 2.781], [-6.212, 5.38, 2.781], [-7.765, 2.69, 2.781], [-3.106, 5.38, 2.781], [-4.659, 2.69, 2.781], [0.0, 0.0, 2.781], [-1.553, 2.69, 2.781], [-9.319, 0.002, 4.675], [-10.873, 2.69, 4.675], [-6.211, 5.383, 4.672], [-7.766, 2.693, 4.673], [-3.106, 5.381, 4.672], [-4.658, 2.693, 4.672], [-0.002, -0.001, 4.675], [-1.554, 2.69, 4.674], [-10.873, 4.484, 5.276], [-0.004, 1.792, 5.278], [-7.763, 4.488, 5.274], [-9.318, 1.797, 5.275], [-4.658, 4.486, 5.278], [-6.21, 1.798, 5.275], [-1.557, 4.483, 5.28], [-3.108, 1.794, 5.279], [-9.317, 1.8, 7.171], [-7.763, 4.493, 7.167], [-10.873, 4.482, 7.173], [-6.211, 1.804, 7.166], [-0.005, 1.788, 7.172], [-4.658, 4.49, 7.17], [-3.11, 1.793, 7.172], [-1.56, 4.48, 7.174], [-9.318, 0.004, 7.763], [-7.76, 2.701, 7.765], [-10.878, 2.686, 7.769], [-0.009, 5.373, 7.775], [-6.207, 0.013, 7.77], [-4.657, 2.699, 7.778], [-1.561, 2.686, 7.78], [-3.109, 5.383, 7.79], [-9.319, 0.008, 9.657], [-10.883, 2.676, 9.665], [-7.759, 2.715, 9.659], [-0.009, 5.356, 9.667], [-6.207, 0.028, 9.66], [-4.658, 2.708, 9.666], [-3.109, 5.381, 9.685], [-1.561, 2.674, 9.668], [-9.31, 1.805, 10.257], [-10.87, 4.471, 10.267], [-7.753, 4.512, 10.273], [-12.441, 1.765, 10.292], [-6.205, 1.821, 10.296], [-1.563, 4.458, 10.316], [-4.668, 4.499, 10.32], [-3.119, 1.799, 10.332], [-9.337, 0.037, 12.514], [-10.837, 2.646, 12.529], [-7.84, 2.799, 12.548], [-12.349, 5.261, 12.593], [-1.475, 2.532, 12.654], [-6.299, 0.165, 12.623], [-3.07, 5.341, 12.622], [-4.733, 2.81, 12.661], [-10.064, 4.019, 14.802], [-8.693, 1.545, 14.813], [-11.43, 1.102, 14.854], [-7.314, 4.46, 14.865], [-3.122, 2.773, 14.896], [-0.345, 3.515, 14.962], [-4.527, 5.125, 14.904], [-1.716, 0.467, 14.984], [-5.953, 2.066, 14.955], [-9.377, 0.129, 17.266], [-7.986, 3.092, 17.23], [-6.586, 0.666, 17.252], [-12.136, 4.909, 17.339], [-10.763, 2.513, 17.289], [-2.451, 4.301, 17.385], [-1.093, 1.931, 17.368], [-5.186, 3.651, 17.298], [-3.818, 1.284, 17.364], [-10.044, 3.934, 19.753], [-8.671, 1.523, 19.692], [-7.297, 4.549, 19.632], [-0.384, 3.362, 19.82], [-11.422, 0.962, 19.804], [-3.179, 2.856, 19.783], [-1.775, 0.421, 19.824], [-5.931, 2.21, 19.63], [-4.574, 5.237, 19.701]]}}, {"contact_face": "(110)", "contact_strains_percent": [0.8, -5.9], "area_angstrom2": 58.5, "formula": "Al63N63Nb46", "electron_barrier_eV": 2.84, "hole_barrier_eV": 2.77, "interface_energy_J_per_m2": 1.93, "rough_electron_barrier_at_the_opposite_face_eV": 0.65, "k_mesh": [6, 4, 1], "largest_force_eV_per_angstrom": 0.047, "relaxation_settled": true, "thickest_mixed_layer_angstrom": 0.0, "contact_atoms": 46, "contact_atoms_over_3.6_angstrom_from_the_semiconductors": 32, "structure_from_the_learned_potential": {"lattice_angstrom": [[0.0, 5.38, 0.0], [-10.871, -2.69, 0.0], [-0.007, -0.733, 36.627]], "species": ["Nb", "Nb", "Nb", "Nb", "Nb", "Nb", "Nb", "Nb", "Nb", "Nb", "Nb", "Nb", "Nb", "Nb", "Nb", "N", "N", "N", "N", "N", "N", "N", "Al", "Al", "Al", "Al", "Al", "Al", "Al", "N", "N", "N", "N", "N", "N", "N", "Al", "Al", "Al", "Al", "Al", "Al", "Al", "N", "N", "N", "N", "N", "N", "N", "Al", "Al", "Al", "Al", "Al", "Al", "Al", "N", "N", "N", "N", "N", "N", "N", "Al", "Al", "Al", "Al", "Al", "Al", "Al", "N", "N", "N", "N", "N", "N", "N", "Al", "Al", "Al", "Al", "Al", "Al", "Al", "N", "N", "N", "N", "N", "N", "N", "Al", "Al", "Al", "Al", "Al", "Al", "Al", "N", "N", "N", "N", "N", "N", "N", "Al", "Al", "Al", "Al", "Al", "Al", "Al", "N", "N", "N", "N", "N", "N", "N", "Al", "Al", "Al", "Al", "Al", "Al", "Al", "N", "N", "N", "N", "N", "N", "N", "Al", "Al", "Al", "Al", "Al", "Al", "Al", "Nb", "Nb", "Nb", "Nb", "Nb", "Nb", "Nb", "Nb", "Nb", "Nb", "Nb", "Nb", "Nb", "Nb", "Nb", "Nb", "Nb", "Nb", "Nb", "Nb", "Nb", "Nb", "Nb", "Nb", "Nb", "Nb", "Nb", "Nb", "Nb", "Nb", "Nb"], "cartesian_positions_angstrom": [[-9.655, 1.519, -14.518], [-2.885, 0.275, -14.466], [-8.332, -0.818, -14.414], [-0.162, 1.076, -14.464], [-1.505, 3.358, -14.453], [-4.232, 2.641, -14.396], [-6.962, 2.147, -14.349], [-5.598, -0.312, -14.352], [-10.82, 0.855, -12.047], [-1.615, 0.997, -12.038], [-9.26, -1.927, -12.018], [-3.161, 3.707, -12.01], [-7.725, 0.817, -11.995], [-4.7, 0.965, -11.982], [-6.211, 3.582, -11.973], [-10.864, 2.678, -10.375], [-9.317, -0.033, -10.367], [-1.548, 2.712, -10.364], [-7.766, 2.662, -10.338], [-3.105, 0.027, -10.34], [-6.213, -0.005, -10.323], [-4.659, 2.705, -10.325], [-1.549, 4.494, -9.675], [-0.006, 1.778, -9.676], [-3.1, 1.816, -9.66], [-9.326, 1.765, -9.658], [-7.77, -0.914, -9.645], [-4.654, -0.883, -9.643], [-6.211, 1.791, -9.636], [-1.551, 4.486, -7.819], [-0.001, 1.789, -7.821], [-9.32, 1.785, -7.81], [-3.103, 1.799, -7.808], [-7.767, -0.903, -7.801], [-4.657, -0.893, -7.797], [-6.211, 1.792, -7.793], [-1.551, 2.693, -7.167], [-0.002, 5.377, -7.166], [-3.102, 0.004, -7.162], [-9.322, -0.007, -7.16], [-4.656, 2.692, -7.156], [-7.768, 2.684, -7.155], [-6.213, -0.003, -7.153], [-9.32, -0.002, -5.295], [-6.213, -0.002, -5.289], [-7.768, 2.687, -5.291], [-3.104, 0.001, -5.295], [-4.658, 2.689, -5.29], [-0.0, -0.001, -5.299], [-1.551, 2.69, -5.299], [-0.002, 1.792, -4.662], [-7.766, -0.898, -4.661], [-9.32, 1.791, -4.662], [-4.657, -0.896, -4.662], [-6.212, 1.793, -4.661], [-1.553, 4.483, -4.663], [-3.104, 1.793, -4.663], [0.0, 1.793, -2.781], [-7.765, -0.897, -2.781], [-9.318, 1.793, -2.781], [-4.659, -0.897, -2.781], [-6.212, 1.793, -2.781], [-1.553, 4.483, -2.781], [-3.106, 1.793, -2.781], [-9.318, 0.0, -2.193], [-6.212, 0.0, -2.193], [-7.765, 2.69, -2.193], [-3.106, 0.0, -2.193], [-4.659, 2.69, -2.193], [0.0, 0.0, -2.193], [-1.553, 2.69, -2.193], [-9.318, 0.0, -0.294], [-6.212, 0.0, -0.294], [-7.765, 2.69, -0.294], [-3.106, 0.0, -0.294], [-4.659, 2.69, -0.294], [0.0, 0.0, -0.294], [-1.553, 2.69, -0.294], [0.0, 1.793, 0.294], [-7.765, -0.897, 0.294], [-9.318, 1.793, 0.294], [-4.659, -0.897, 0.294], [-6.212, 1.793, 0.294], [-1.553, 4.483, 0.294], [-3.106, 1.793, 0.294], [0.0, 1.793, 2.193], [-7.765, -0.897, 2.193], [-9.318, 1.793, 2.193], [-4.659, -0.897, 2.193], [-6.212, 1.793, 2.193], [-1.553, 4.483, 2.193], [-3.106, 1.793, 2.193], [-9.318, 0.0, 2.781], [-6.212, 0.0, 2.781], [-7.765, 2.69, 2.781], [-3.106, 0.0, 2.781], [-4.659, 2.69, 2.781], [0.0, 0.0, 2.781], [-1.553, 2.69, 2.781], [-9.317, 0.001, 4.69], [-6.211, 0.0, 4.689], [-7.764, 2.691, 4.689], [-3.108, -0.001, 4.694], [-4.659, 2.688, 4.691], [-0.0, 0.002, 4.693], [-1.555, 2.69, 4.695], [0.002, 1.797, 5.257], [-7.763, -0.896, 5.258], [-9.315, 1.796, 5.257], [-4.662, -0.9, 5.261], [-6.213, 1.792, 5.259], [-1.554, 4.485, 5.258], [-3.109, 1.792, 5.26], [-9.314, 1.802, 7.177], [-10.865, -0.888, 7.181], [-1.551, 4.485, 7.184], [-6.214, 1.789, 7.177], [-7.764, -0.893, 7.175], [-3.109, 1.789, 7.186], [-4.663, -0.904, 7.183], [-10.865, -2.682, 7.723], [-1.554, 2.688, 7.724], [-3.114, -0.008, 7.731], [-9.308, 0.012, 7.73], [-7.758, 2.698, 7.736], [-6.214, 0.0, 7.742], [-4.668, 2.683, 7.741], [0.006, 0.02, 9.657], [-1.557, 2.684, 9.661], [-3.118, -0.026, 9.667], [-9.302, 0.029, 9.662], [-7.757, 2.708, 9.661], [-6.215, -0.002, 9.669], [-4.674, 2.665, 9.676], [-1.542, 4.483, 10.186], [-10.851, -0.872, 10.198], [-3.112, 1.769, 10.208], [-9.304, 1.826, 10.226], [-4.677, -0.924, 10.247], [-7.763, -0.882, 10.264], [-6.233, 1.783, 10.277], [-1.552, 2.699, 12.374], [-0.056, 0.098, 12.404], [-3.054, -0.086, 12.407], [-4.595, 2.523, 12.461], [-9.398, 0.164, 12.472], [-6.135, -0.111, 12.524], [-7.835, 2.8, 12.534], [-0.872, 4.159, 14.731], [-2.235, 1.226, 14.736], [-3.597, 3.634, 14.804], [-10.372, -0.941, 14.796], [-7.65, -0.194, 14.9], [-6.305, 2.888, 14.903], [-4.928, 0.604, 14.928], [-9.034, 2.086, 14.918], [-8.329, -1.696, 17.346], [-6.975, 1.345, 17.377], [-0.194, 0.327, 17.23], [-9.697, 0.649, 17.281], [-2.905, -0.327, 17.253], [-1.55, 2.688, 17.216], [-5.628, -0.994, 17.359], [-4.265, 2.044, 17.304], [-9.03, 2.213, 19.756], [-7.658, -0.155, 19.803], [-0.871, 4.198, 19.675], [-10.395, -0.824, 19.698], [-3.568, 3.5, 19.755], [-2.21, 1.154, 19.706], [-6.291, 2.861, 19.821], [-4.928, 0.493, 19.797]]}, "structure_relaxed_in_r2scan": {"lattice_angstrom": [[0.0, 5.38, 0.0], [-10.871, -2.69, 0.0], [-0.038, -0.758, 36.592]], "species": ["Nb", "Nb", "Nb", "Nb", "Nb", "Nb", "Nb", "Nb", "Nb", "Nb", "Nb", "Nb", "Nb", "Nb", "Nb", "N", "N", "N", "N", "N", "N", "N", "Al", "Al", "Al", "Al", "Al", "Al", "Al", "N", "N", "N", "N", "N", "N", "N", "Al", "Al", "Al", "Al", "Al", "Al", "Al", "N", "N", "N", "N", "N", "N", "N", "Al", "Al", "Al", "Al", "Al", "Al", "Al", "N", "N", "N", "N", "N", "N", "N", "Al", "Al", "Al", "Al", "Al", "Al", "Al", "N", "N", "N", "N", "N", "N", "N", "Al", "Al", "Al", "Al", "Al", "Al", "Al", "N", "N", "N", "N", "N", "N", "N", "Al", "Al", "Al", "Al", "Al", "Al", "Al", "N", "N", "N", "N", "N", "N", "N", "Al", "Al", "Al", "Al", "Al", "Al", "Al", "N", "N", "N", "N", "N", "N", "N", "Al", "Al", "Al", "Al", "Al", "Al", "Al", "N", "N", "N", "N", "N", "N", "N", "Al", "Al", "Al", "Al", "Al", "Al", "Al", "Nb", "Nb", "Nb", "Nb", "Nb", "Nb", "Nb", "Nb", "Nb", "Nb", "Nb", "Nb", "Nb", "Nb", "Nb", "Nb", "Nb", "Nb", "Nb", "Nb", "Nb", "Nb", "Nb", "Nb", "Nb", "Nb", "Nb", "Nb", "Nb", "Nb", "Nb"], "cartesian_positions_angstrom": [[-9.612, 1.549, -14.451], [-2.875, 0.274, -14.458], [-8.313, -0.8, -14.338], [-0.133, 1.091, -14.406], [-1.466, 3.396, -14.402], [-4.189, 2.634, -14.352], [-6.931, 2.15, -14.286], [-5.563, -0.324, -14.294], [-10.804, 0.836, -12.008], [-1.631, 1.011, -12.03], [-9.232, -1.935, -11.992], [-3.187, 3.718, -11.992], [-7.684, 0.818, -11.953], [-4.686, 0.976, -11.942], [-6.184, 3.594, -11.93], [-10.861, 2.678, -10.294], [-9.32, -0.033, -10.298], [-1.537, 2.713, -10.28], [-7.773, 2.662, -10.273], [-3.101, 0.028, -10.275], [-6.222, -0.004, -10.25], [-4.664, 2.711, -10.253], [-1.549, 4.497, -9.679], [-0.008, 1.774, -9.673], [-3.095, 1.824, -9.671], [-9.331, 1.764, -9.654], [-7.777, -0.916, -9.643], [-4.653, -0.872, -9.646], [-6.214, 1.797, -9.635], [-1.553, 4.487, -7.78], [-0.0, 1.787, -7.777], [-9.32, 1.782, -7.768], [-3.105, 1.801, -7.776], [-7.77, -0.904, -7.762], [-4.658, -0.889, -7.762], [-6.214, 1.794, -7.756], [-1.551, 2.694, -7.179], [-0.003, 5.376, -7.173], [-3.101, 0.008, -7.175], [-9.324, -0.008, -7.165], [-4.655, 2.694, -7.17], [-7.77, 2.683, -7.161], [-6.214, -0.002, -7.164], [-9.32, -0.002, -5.275], [-6.214, -0.001, -5.274], [-7.767, 2.688, -5.272], [-3.105, 0.002, -5.28], [-4.658, 2.691, -5.277], [-0.0, -0.0, -5.279], [-1.552, 2.691, -5.282], [-0.003, 1.792, -4.674], [-7.766, -0.898, -4.672], [-9.32, 1.792, -4.672], [-4.658, -0.896, -4.675], [-6.211, 1.793, -4.673], [-1.553, 4.483, -4.675], [-3.105, 1.794, -4.675], [0.0, 1.793, -2.781], [-7.765, -0.897, -2.781], [-9.318, 1.793, -2.781], [-4.659, -0.897, -2.781], [-6.212, 1.793, -2.781], [-1.553, 4.483, -2.781], [-3.106, 1.793, -2.781], [-9.318, 0.0, -2.193], [-6.212, 0.0, -2.193], [-7.765, 2.69, -2.193], [-3.106, 0.0, -2.193], [-4.659, 2.69, -2.193], [0.0, 0.0, -2.193], [-1.553, 2.69, -2.193], [-9.318, 0.0, -0.294], [-6.212, 0.0, -0.294], [-7.765, 2.69, -0.294], [-3.106, 0.0, -0.294], [-4.659, 2.69, -0.294], [0.0, 0.0, -0.294], [-1.553, 2.69, -0.294], [0.0, 1.793, 0.294], [-7.765, -0.897, 0.294], [-9.318, 1.793, 0.294], [-4.659, -0.897, 0.294], [-6.212, 1.793, 0.294], [-1.553, 4.483, 0.294], [-3.106, 1.793, 0.294], [0.0, 1.793, 2.193], [-7.765, -0.897, 2.193], [-9.318, 1.793, 2.193], [-4.659, -0.897, 2.193], [-6.212, 1.793, 2.193], [-1.553, 4.483, 2.193], [-3.106, 1.793, 2.193], [-9.318, 0.0, 2.781], [-6.212, 0.0, 2.781], [-7.765, 2.69, 2.781], [-3.106, 0.0, 2.781], [-4.659, 2.69, 2.781], [0.0, 0.0, 2.781], [-1.553, 2.69, 2.781], [-9.318, 0.001, 4.672], [-6.211, -0.0, 4.671], [-7.764, 2.69, 4.67], [-3.106, -0.001, 4.676], [-4.658, 2.689, 4.674], [-0.001, 0.001, 4.675], [-1.554, 2.69, 4.676], [0.001, 1.796, 5.276], [-7.764, -0.896, 5.275], [-9.316, 1.795, 5.274], [-4.661, -0.898, 5.278], [-6.212, 1.792, 5.276], [-1.553, 4.483, 5.278], [-3.107, 1.792, 5.279], [-9.315, 1.798, 7.165], [-10.869, -0.891, 7.171], [-1.552, 4.484, 7.177], [-6.214, 1.791, 7.165], [-7.764, -0.895, 7.164], [-3.107, 1.79, 7.176], [-4.662, -0.901, 7.171], [-10.864, -2.685, 7.766], [-1.554, 2.688, 7.772], [-3.113, -0.006, 7.774], [-9.31, 0.007, 7.77], [-7.761, 2.695, 7.775], [-6.215, 0.001, 7.779], [-4.668, 2.684, 7.776], [0.011, 0.014, 9.659], [-1.556, 2.687, 9.672], [-3.117, -0.017, 9.671], [-9.306, 0.017, 9.659], [-7.76, 2.7, 9.661], [-6.217, -0.002, 9.666], [-4.672, 2.675, 9.665], [-1.542, 4.49, 10.256], [-10.849, -0.879, 10.27], [-3.121, 1.778, 10.275], [-9.303, 1.811, 10.293], [-4.681, -0.92, 10.304], [-7.764, -0.89, 10.322], [-6.227, 1.786, 10.329], [-1.547, 2.694, 12.495], [-0.059, 0.083, 12.535], [-3.048, -0.073, 12.534], [-4.595, 2.542, 12.621], [-9.385, 0.147, 12.616], [-6.147, -0.078, 12.648], [-7.839, 2.784, 12.66], [-0.871, 4.168, 14.808], [-2.225, 1.234, 14.81], [-3.559, 3.652, 14.884], [-10.397, -0.946, 14.875], [-7.653, -0.208, 14.939], [-6.292, 2.87, 14.935], [-4.886, 0.614, 14.995], [-9.073, 2.061, 14.986], [-8.316, -1.72, 17.393], [-6.972, 1.34, 17.426], [-0.173, 0.331, 17.264], [-9.672, 0.634, 17.328], [-2.919, -0.32, 17.298], [-1.548, 2.69, 17.252], [-5.645, -0.975, 17.414], [-4.287, 2.068, 17.353], [-9.046, 2.237, 19.806], [-7.663, -0.154, 19.871], [-0.875, 4.202, 19.68], [-10.408, -0.788, 19.72], [-3.559, 3.46, 19.786], [-2.202, 1.115, 19.716], [-6.296, 2.852, 19.885], [-4.923, 0.474, 19.854]]}}], "run_times": ["structure search with the learned potential PET-MAD, 4 runs (72 to 196 atoms): 329 to 927 s each on 16 vCPUs (AMD EPYC).", "r²SCAN relaxation in our DFT code, 2 runs (172 to 196 atoms): 376 to 393 s each on 16 vCPUs (AMD EPYC).", "r²SCAN single point in our DFT code (196 atoms): 1,164 s on 16 vCPUs (AMD EPYC).", "r²SCAN single point in our DFT code (172 atoms): 181 s on 16 vCPUs (AMD EPYC)."]}